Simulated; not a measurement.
{"formula": "Cs2MnNp2Se6", "space_group": "C2/m", "property": "Mössbauer parameters", "of": {"nucleus": "237Np"}, "method": {"name": "r²SCAN+rVV10", "program": "dft", "known_error": "In our tests its isomer shifts missed 6 measured ones by 6 mm/s on average, of a range of 92."}, "notes": ["The parameters are for atoms at rest. They are calculated with harder PAW data than usual. Velocities are for the γ ray of 59.54 keV. The coupling is eQVzz, for the ground level's tabulated quadrupole moment Q of +3886 mb (Stone, IAEA, INDC(NDS)-0833, 2021).", "The isomer shift is against NpAl₂, from the density at the nucleus by a straight line that is fitted to the measured shifts of 6 sites. So few sites, of which only one is in a metal, make the known error itself unsure. The one of Np(VI) was missed by 16 mm/s when it was left out of the fit. We haven't compared this nucleus's calculated couplings with measured ones.", "Spin–orbit coupling is left out, which can move the gradients at and beside Np. In our tests it moved some heavy elements' by next to nothing, and Bi's in Bi₂Se₃ by over half.", "The gradients are those of the magnetic state, whose order, uneven filling of the orbitals or slight distortion can give a site a gradient or an asymmetry that the structure's symmetry forbids.", "The remaining notes are on the crystal's structure and ground state.", "A partly filled 5f shell has several states in r²SCAN, and a calculation can end in one that is up to 0.1 eV per atom above the lowest, with another gap and another ranking of the magnetic orders.", "The ground state's moments on neptunium are the spins alone, without the orbital moments that spin–orbit coupling brings. The real moments on neptunium, and their order, may be quite different, or they may vanish.", "r²SCAN puts the filled 5f levels of neptunium too high and the empty ones too low, so the real gap may be much wider than r²SCAN's.", "r²SCAN+rVV10 can choose the wrong magnetic order, or give one to a crystal that really has none."], "structure": {"cell": {"a": 7.095, "b": 12.212, "c": 8.802, "beta": 105.43}, "sites": [["Cs", "4g", 0, 0.1662, 0], ["Mn", "2c", 0, 0, 0.5], ["Np", "4h", 0, 0.333, 0.5], ["Se", "4i", 0.2684, 0, 0.3197], ["Se", "8j", 0.2253, 0.1635, 0.6813]], "relaxed_in": "r²SCAN+rVV10", "starting_structure": "a calculated one from the Alexandria database"}, "values": {"sites": {"Np": {"isomer_shift_mm_per_s": 1, "quadrupole_coupling_mm_per_s": null}}}, "ground_state": {"method": "r²SCAN+rVV10", "program": "dft", "energy_above_hull_meV_per_atom": 47, "magnetic_order": "antiferromagnetic"}, "notes_on_the_results": {"notes": ["At Np the calculation gives a quadrupole coupling eQVzz of +27.45 mm/s, from Vzz = +14.0 at 55° to its shortest bond (to Se) and η = 0.19, with Vzz in 10²¹ V/m².", "No quadrupole coupling is given as a value, since the f shell may be partly filled, and this calculation can't be relied on for which of its orbitals are filled.", "No hyperfine field is given, since at Np it usually comes mostly from the 5f electrons' orbital moment, which needs spin–orbit coupling."]}, "run_times": {"this_property": ["r²SCAN+rVV10 single point with electric field gradients (22 atoms, 64 k-points, spin-polarised, 800 eV cutoff): 23 min on 32 vCPUs (Intel Xeon)."]}}